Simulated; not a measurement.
{"formula": "Pb2HgNpO8", "space_group": "Cmmm", "property": "Mössbauer parameters", "of": {"nucleus": "237Np"}, "method": {"name": "r²SCAN", "program": "dft", "known_error": "In our tests its isomer shifts missed 6 measured ones by 6 mm/s on average, of a range of 92."}, "notes": ["The parameters are for atoms at rest. They are calculated with harder PAW data than usual. Velocities are for the γ ray of 59.54 keV. The coupling is eQVzz, for the ground level's tabulated quadrupole moment Q of +3886 mb (Stone, IAEA, INDC(NDS)-0833, 2021).", "The isomer shift is against NpAl₂, from the density at the nucleus by a straight line that is fitted to the measured shifts of 6 sites. So few sites, of which only one is in a metal, make the known error itself unsure. The one of Np(VI) was missed by 16 mm/s when it was left out of the fit. We haven't compared this nucleus's calculated couplings with measured ones.", "Spin–orbit coupling is left out, which can move the gradients at and beside Pb, Hg and Np. In our tests it moved some heavy elements' by next to nothing, and Bi's in Bi₂Se₃ by over half.", "The gradients are those of the magnetic state, whose order, uneven filling of the orbitals or slight distortion can give a site a gradient or an asymmetry that the structure's symmetry forbids.", "The line was fitted to shifts from −57 to +35 mm/s, so one outside that range may be further off.", "The remaining notes are on the crystal's structure and ground state.", "A partly filled 5f shell has several states in r²SCAN, and a calculation can end in one that is up to 0.1 eV per atom above the lowest, with another gap and another ranking of the magnetic orders.", "The ground state's moments on neptunium are the spins alone, without the orbital moments that spin–orbit coupling brings. The real moments on neptunium, and their order, may be quite different, or they may vanish.", "r²SCAN puts the filled 5f levels of neptunium too high and the empty ones too low, so the real gap may be much wider than r²SCAN's, as it was by 1.5 to 2 eV in our tests of three dioxides.", "With spin–orbit coupling a gap in r²SCAN is usually too narrow, so it needn't be nearer the real one than the gap without.", "r²SCAN can choose the wrong magnetic order, or give one to a crystal that really has none."], "caution": "The crystal's structure or ground state is in some doubt; see the notes after the results.", "values": {"sites": {"Np": {"isomer_shift_mm_per_s": -59, "quadrupole_coupling_mm_per_s": null}}}, "structure": {"cell": {"a": 7.173, "b": 7.235, "c": 6.738}, "sites": [["Pb", "4k", 0, 0, 0.2489], ["Hg", "2b", 0.5, 0, 0], ["Np", "2c", 0.5, 0, 0.5], ["O", "4g", 0.1901, 0, 0], ["O", "4h", 0.1944, 0, 0.5], ["O", "8n", 0, 0.3043, 0.2882]], "relaxed_in": "r²SCAN", "starting_structure": "a calculated one from the Alexandria database"}, "ground_state": {"method": "r²SCAN", "program": "dft", "energy_above_hull_meV_per_atom": 73, "magnetic_order": "antiferromagnetic", "kind_of_order_is_decided_in_this_method": false}, "notes_on_the_results": {"notes": ["At Np the calculation gives a quadrupole coupling eQVzz of +61.17 mm/s, from Vzz = +31.3 along c and η = 0.09, with Vzz in 10²¹ V/m².", "No quadrupole coupling is given as a value, since the f shell may be partly filled, and this calculation can't be relied on for which of its orbitals are filled.", "No hyperfine field is given, since at Np it usually comes mostly from the 5f electrons' orbital moment, which needs spin–orbit coupling.", "The remaining notes are on the crystal's structure and ground state.", "The magnetic order is undecided, since the lowest states are too close to rank with confidence.", "The gap depends on the order: in r²SCAN and on the same k-points, another state, with a net moment of 1.0 μB per formula unit, has a gap that is 0.06 eV narrower."]}, "run_times": {"this_property": ["r²SCAN single point with electric field gradients (24 atoms, 108 k-points, spin-polarised, 800 eV cutoff): 2.7 min on 16 vCPUs (Intel Xeon)."]}}